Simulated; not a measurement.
{"formula": "LiNpSeS", "space_group": "R3m", "property": "Mössbauer parameters", "of": {"nucleus": "237Np"}, "method": {"name": "r²SCAN", "program": "dft", "known_error": "In our tests its isomer shifts missed 6 measured ones by 6 mm/s on average, of a range of 92."}, "notes": ["The parameters are for atoms at rest. They are calculated with harder PAW data than usual. Velocities are for the γ ray of 59.54 keV. The coupling is eQVzz, for the ground level's tabulated quadrupole moment Q of +3886 mb (Stone, IAEA, INDC(NDS)-0833, 2021).", "The isomer shift is against NpAl₂, from the density at the nucleus by a straight line that is fitted to the measured shifts of 6 sites. So few sites, of which only one is in a metal, make the known error itself unsure. The one of Np(VI) was missed by 16 mm/s when it was left out of the fit. We haven't compared this nucleus's calculated couplings with measured ones.", "Spin–orbit coupling is left out, which can move the gradients at and beside Np. In our tests it moved some heavy elements' by next to nothing, and Bi's in Bi₂Se₃ by over half.", "The gradients are those of the magnetic state, whose order, uneven filling of the orbitals or slight distortion can give a site a gradient or an asymmetry that the structure's symmetry forbids.", "The remaining notes are on the crystal's structure and ground state.", "A partly filled 5f shell has several states in r²SCAN, and a calculation can end in one that is up to 0.1 eV per atom above the lowest, with another gap and another ranking of the magnetic orders.", "The ground state's moments on neptunium are the spins alone, without the orbital moments that spin–orbit coupling brings. The real moments on neptunium, and their order, may be quite different, or they may vanish.", "r²SCAN puts the filled 5f levels of neptunium too high and the empty ones too low, so the real gap may be much wider than r²SCAN's.", "r²SCAN can choose the wrong magnetic order, or give one to a crystal that really has none."], "caution": "The crystal's structure or ground state is in some doubt; see the notes after the results.", "values": {"sites": {"Np": {"isomer_shift_mm_per_s": 23, "quadrupole_coupling_mm_per_s": null}}}, "structure": {"cell": {"a": 4.111, "c": 19.055}, "sites": [["Li", "3a", 0, 0, 0], ["Np", "3a", 0, 0, 0.497], ["Se", "3a", 0, 0, 0.2554], ["S", "3a", 0, 0, 0.7516]], "relaxed_in": "r²SCAN", "starting_structure": "a calculated one from the Alexandria database"}, "ground_state": {"method": "r²SCAN", "program": "dft", "energy_above_hull_meV_per_atom": 32, "magnetic_order": "ferromagnetic"}, "notes_on_the_results": {"notes": ["At Np the calculation gives a quadrupole coupling eQVzz of +16.45 mm/s, from Vzz = +8.41 at 55° to its shortest bond (to S) and η = 0.12, with Vzz in 10²¹ V/m².", "No quadrupole coupling is given as a value, since the f shell may be partly filled, and this calculation can't be relied on for which of its orbitals are filled.", "No hyperfine field is given, since at Np it usually comes mostly from the 5f electrons' orbital moment, which needs spin–orbit coupling.", "The remaining notes are on the crystal's structure and ground state.", "A distortion to a lower symmetry strains the crystal by up to 0.3% and shifts atoms by up to 0.01 Å, which is averaged out in the structure that is given."]}, "run_times": {"this_property": ["r²SCAN single point with electric field gradients (4 atoms, 405 k-points, spin-polarised, 800 eV cutoff): 11 min on 4 vCPUs (Intel Xeon)."]}}